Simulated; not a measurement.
{"material": "amorphous SiO₂/largely crystalline HfO₂ with an oxide layer of 75% Sr and 25% Te", "family": "dipole layers between amorphous silica and largely crystalline hafnia", "design": {"dopant": "Te", "codopant": "Sr", "share": 75}, "added_cations_1e14_per_cm2": {"Sr": 5.44, "Te": 1.81}, "method": "Learned potentials made this structure. NEP89 quenched the two films, and PET-MAD relaxed them, and then, with every mass set to 25 u, melted the middle of the stack at 5000 K, held it at 3200 K for 4.5 ps, cooled it to 1400 K in 9 ps and then to 100 K, and relaxed it. r²SCAN at 500 eV (PAW, Γ point, dipole correction) then relaxed it for up to 12 steps, towards 0.12 eV/Å. Atoms tagged 0 stayed where the potentials put them, and those tagged 2 moved as one body. The undoped stacks' and crystalline oxides' values were calculated beforehand in the DFT code, with the same PAW files. A threshold shift is the vacuum step of a blank, which is the same stack with a layer of HfO₂, less this stack's.", "check_against_measurements": "This method missed its check: for six elements, differences between mean shifts were 0.32 V off, where 0.25 was allowed and predicting no change gives 0.44. That supports a large change's direction, and not its size. The other quantities are unchecked. Measured with Sr alone, in other stacks: the most negative of five caps of unknown dose (Kirsch et al., Applied Physics Letters, 2008), whose shifts were 0.25 to 0.6 V in size (Sivasubramani et al., VLSI Symposium 2007). No measured shift was compared for Te.", "limits": "There is no silicon channel, gate metal or fixed charge, and the layer was put at the interface by hand. The potentials have no explicit long-range electrostatics. PET-MAD's energies favour large dipoles more than r²SCAN's do, so it probably exaggerates differences between layers. The slab's free faces can set its gap. The melt's height is fixed by an assumed volume for each oxide, which the added thickness mostly repeats.", "note": "This is one small glass. Its step scatters from glass to glass by 0.6 to 1.2 V, depending on the layer, so only the mean of many is a prediction. A state's shares are as the DFT code divides it among the atoms, and another division would give other shares.", "zero_of_the_shifts": "The blank only adds HfO₂ to HfO₂, which should shift nothing, yet its vacuum step lies 0.26 ± 0.05 V from that of the stack with no layer, for an unknown cause. So the zero of these shifts is unsure by about that much, and those from the blank were mostly more negative than the measured ones.", "threshold_shift_of_all_cells_V": {"mean": -1.175, "standard_error": 0.09, "cells": 128, "mean_from_the_stack_with_no_layer": -0.911}, "r2SCAN": {"vacuum_step_hafnia_less_silica_eV": -0.037, "slab_gap_eV": 3.929, "highest_filled_state_shares": {"Si": 0.0, "O": 0.81, "Hf": 0.03, "Sr": 0.01, "Te": 0.15}, "lowest_empty_state_shares": {"Si": 0.09, "O": 0.52, "Hf": 0.02, "Sr": 0.01, "Te": 0.35}, "threshold_shift_V": -1.938, "largest_force_left_eV_per_angstrom": 0.608, "dopants": {"Sr": {"effective_coordination_number": 5.53, "oxygen_bond_angstrom": 2.541, "share_of_its_oxygens_on_Si": 0.67, "share_of_its_oxygens_on_Hf": 0.47}, "Te": {"effective_coordination_number": 3.69, "oxygen_bond_angstrom": 1.972, "share_of_its_oxygens_on_Si": 0.25, "share_of_its_oxygens_on_Hf": 0.62}}, "Si_O_Si_bridges": 41, "oxygens_on_one_Si": 14, "O_O_bonds": 0}, "structure_from_the_learned_potentials": {"cell_angstrom": [10.5, 10.5, 29.0], "elements": "Si Si O O O Si O Si Si O O Si O O Si O O O O O O Si O O Si Si Si Si O O O Si O O O O Si O Si O O O O O Si O O O Si O O Si O Si O O Si O O O Si O Si O O O O O Si O Si O O O O Hf O Hf O Hf O O Hf O Hf Hf O O Hf O O O Hf O Hf O Hf O O O Hf O Hf O Hf Hf O Hf O O O O O O O O O O O O Hf O O O O Hf Hf O O Hf O O O Hf Hf Hf O Hf O O Hf O O O O O Sr Sr Te O O O O O Sr O O Sr Sr O Te Sr", "tags": "011011000100011110110110101111011001110111111100100100111010000011000100212111112222122221121212211111221112212111212121221212121222212221112211111111111111111111", "positions_angstrom": [[5.265, 9.789, 6.065], [7.544, 5.743, 9.138], [7.191, 7.032, 12.78], [4.364, 3.748, 6.47], [8.565, 5.141, 10.231], [2.909, 5.851, 13.273], [2.082, 4.79, 7.121], [4.171, 7.804, 8.078], [0.012, 1.104, 6.792], [2.81, 9.371, 11.822], [4.382, 6.175, 7.798], [0.307, 8.926, 5.8], [2.952, 1.602, 7.275], [0.763, 0.776, 15.038], [9.455, 8.683, 11.162], [9.892, 2.691, 10.693], [3.357, 6.245, 14.741], [5.263, 8.869, 7.443], [1.945, 1.229, 12.659], [10.076, 10.088, 11.522], [6.665, 4.502, 8.591], [3.75, 8.156, 11.245], [1.815, 2.935, 8.98], [0.81, 10.486, 5.904], [7.086, 0.36, 16.141], [8.231, 9.89, 6.037], [10.349, 5.926, 12.487], [6.726, 7.716, 11.41], [3.794, 4.588, 12.766], [8.46, 0.446, 15.221], [0.596, 0.721, 8.29], [7.406, 5.632, 13.584], [5.179, 2.634, 13.3], [3.448, 6.298, 5.429], [4.139, 8.991, 5.139], [7.818, 8.89, 11.224], [2.885, 0.491, 11.531], [7.294, 2.403, 10.092], [2.056, 1.378, 8.608], [10.052, 7.487, 12.105], [9.552, 8.31, 9.561], [5.425, 0.496, 18.319], [6.655, 6.824, 10.037], [6.59, 4.599, 12.61], [9.907, 4.188, 10.175], [4.473, 0.847, 11.603], [1.498, 8.148, 5.009], [10.365, 4.466, 8.597], [2.043, 1.612, 14.35], [6.758, 9.815, 5.379], [2.825, 8.132, 7.22], [6.138, 3.234, 9.502], [8.307, 6.558, 7.89], [2.994, 7.885, 5.612], [3.813, 8.039, 9.637], [2.557, 0.652, 9.95], [5.184, 3.902, 12.243], [8.932, 0.849, 6.429], [9.099, 5.358, 13.419], [9.318, 9.075, 5.111], [3.603, 5.219, 6.69], [0.397, 2.699, 6.682], [4.455, 2.186, 7.077], [5.073, 0.924, 6.24], [5.07, 3.739, 10.659], [0.326, 5.056, 11.235], [5.297, 2.321, 8.476], [10.45, 8.149, 7.219], [1.056, 3.74, 7.79], [5.283, 8.399, 11.706], [9.045, 8.014, 8.048], [8.076, 9.159, 7.47], [2.174, 5.704, 23.931], [3.681, 7.385, 18.419], [9.169, 5.703, 23.927], [9.678, 7.688, 18.057], [0.817, 3.999, 18.392], [4.142, 6.047, 19.815], [2.913, 10.374, 18.099], [7.272, 0.271, 19.605], [9.162, 2.894, 23.987], [2.168, 0.453, 23.937], [0.42, 1.745, 23.565], [0.424, 0.491, 21.981], [9.194, 3.57, 18.362], [9.176, 9.582, 22.467], [9.174, 0.454, 23.939], [0.42, 3.218, 22.179], [3.921, 6.993, 23.563], [7.7, 7.546, 18.062], [1.088, 7.277, 19.033], [5.671, 8.143, 23.99], [7.522, 6.158, 19.731], [5.667, 0.453, 23.923], [2.187, 8.499, 17.748], [7.429, 0.486, 21.981], [2.172, 4.331, 22.46], [9.225, 4.436, 20.282], [2.315, 4.805, 20.304], [3.348, 2.28, 17.127], [4.246, 0.33, 16.602], [4.388, 2.391, 19.78], [9.167, 4.328, 22.461], [7.407, 5.74, 21.981], [0.42, 5.608, 19.833], [3.892, 0.397, 19.829], [9.502, 2.868, 16.456], [5.664, 4.333, 22.464], [2.174, 2.895, 23.988], [6.038, 1.594, 15.861], [2.171, 8.145, 23.989], [1.989, 1.69, 19.882], [2.164, 9.646, 20.351], [1.93, 3.172, 14.638], [7.426, 8.464, 22.178], [0.196, 9.728, 17.968], [5.666, 5.701, 23.942], [10.011, 1.662, 18.649], [3.909, 0.484, 21.976], [3.366, 8.952, 16.117], [5.672, 9.575, 22.46], [5.664, 2.893, 23.988], [5.81, 7.048, 20.01], [3.922, 8.46, 22.17], [9.085, 10.014, 20.255], [3.916, 1.744, 23.557], [2.638, 3.195, 18.756], [3.918, 3.208, 22.162], [9.31, 7.068, 20.027], [7.42, 6.993, 23.565], [0.424, 8.464, 22.168], [0.426, 5.741, 21.976], [7.414, 3.213, 22.169], [0.496, 0.278, 19.818], [0.424, 6.997, 23.559], [2.173, 9.581, 22.462], [3.926, 5.737, 21.979], [9.866, 0.908, 16.683], [7.308, 0.988, 12.42], [0.709, 7.673, 16.431], [7.417, 1.747, 23.559], [9.176, 8.143, 23.991], [5.768, 4.511, 20.255], [7.424, 2.279, 19.448], [4.116, 4.701, 18.253], [1.206, 5.899, 13.445], [5.612, 7.337, 16.552], [4.466, 3.714, 15.484], [5.85, 3.276, 18.724], [6.818, 5.648, 15.046], [3.093, 6.925, 12.045], [3.434, 0.881, 14.742], [9.713, 5.653, 17.86], [5.644, 9.902, 20.426], [0.554, 4.959, 15.841], [7.958, 0.266, 17.569], [7.365, 4.639, 18.279], [9.605, 1.502, 12.956], [8.717, 0.778, 9.736], [6.037, 9.632, 15.97], [5.666, 0.768, 13.164], [1.799, 8.609, 14.399]]}, "structure_after_r2SCAN": {"cell_angstrom": [10.5, 10.5, 29.0], "elements": "Si Si O O O Si O Si Si O O Si O O Si O O O O O O Si O O Si Si Si Si O O O Si O O O O Si O Si O O O O O Si O O O Si O O Si O Si O O Si O O O Si O Si O O O O O Si O Si O O O O Hf O Hf O Hf O O Hf O Hf Hf O O Hf O O O Hf O Hf O Hf O O O Hf O Hf O Hf Hf O Hf O O O O O O O O O O O O Hf O O O O Hf Hf O O Hf O O O Hf Hf Hf O Hf O O Hf O O O O O Sr Sr Te O O O O O Sr O O Sr Sr O Te Sr", "tags": "011011000100011110110110101111011001110111111100100100111010000011000100212111112222122221121212211111221112212111212121221212121222212221112211111111111111111111", "positions_angstrom": [[5.265, 9.789, 6.065], [7.608, 5.695, 9.138], [7.334, 6.807, 12.794], [4.364, 3.748, 6.47], [8.615, 5.061, 10.234], [3.28, 5.723, 13.252], [2.082, 4.79, 7.121], [4.171, 7.804, 8.078], [0.012, 1.104, 6.792], [3.109, 9.407, 11.75], [4.382, 6.175, 7.798], [0.307, 8.926, 5.8], [2.952, 1.602, 7.275], [1.39, 0.621, 14.803], [9.723, 8.588, 11.201], [10.024, 2.651, 10.758], [3.595, 5.87, 14.794], [5.263, 8.869, 7.443], [2.407, 1.316, 12.468], [10.406, 9.965, 11.553], [6.665, 4.502, 8.591], [4.016, 8.151, 11.265], [1.809, 2.928, 8.983], [0.81, 10.486, 5.904], [7.788, 0.023, 15.753], [8.231, 9.89, 6.037], [10.687, 5.82, 12.402], [6.965, 7.625, 11.473], [4.335, 4.663, 12.626], [9.174, 0.083, 14.869], [0.596, 0.721, 8.29], [7.778, 5.416, 13.522], [5.465, 2.48, 13.227], [3.448, 6.298, 5.429], [4.139, 8.991, 5.139], [8.102, 8.775, 11.446], [3.293, 0.503, 11.367], [7.684, 2.314, 9.482], [2.056, 1.378, 8.608], [10.413, 7.392, 12.066], [9.592, 8.303, 9.562], [6.167, 0.29, 17.927], [6.815, 6.813, 10.068], [7.09, 4.302, 12.554], [9.961, 4.116, 10.162], [4.886, 0.767, 11.374], [1.498, 8.148, 5.009], [10.365, 4.466, 8.597], [2.646, 1.51, 14.143], [6.758, 9.815, 5.379], [2.825, 8.132, 7.22], [6.361, 3.111, 9.351], [8.307, 6.558, 7.89], [2.994, 7.885, 5.612], [3.927, 7.976, 9.663], [2.731, 0.625, 9.845], [5.617, 3.753, 12.21], [8.932, 0.849, 6.429], [9.453, 5.283, 13.354], [9.318, 9.075, 5.111], [3.603, 5.219, 6.69], [0.397, 2.699, 6.682], [4.455, 2.186, 7.077], [5.073, 0.924, 6.24], [5.473, 3.501, 10.664], [0.497, 5.015, 11.073], [5.297, 2.321, 8.476], [10.45, 8.149, 7.219], [1.056, 3.74, 7.79], [5.554, 8.388, 11.68], [9.045, 8.014, 8.048], [8.076, 9.159, 7.47], [2.952, 5.452, 23.555], [4.401, 7.125, 18.055], [9.948, 5.452, 23.551], [10.434, 7.551, 17.815], [1.562, 3.751, 18.018], [4.897, 5.784, 19.455], [3.699, 10.075, 17.761], [8.041, 0.022, 19.249], [9.941, 2.643, 23.611], [2.947, 0.202, 23.561], [1.199, 1.494, 23.189], [1.203, 0.24, 21.605], [9.923, 3.348, 18.014], [9.955, 9.331, 22.091], [9.953, 0.204, 23.563], [1.198, 2.967, 21.803], [4.7, 6.742, 23.187], [8.488, 7.378, 17.775], [1.851, 7.037, 18.684], [6.45, 7.892, 23.614], [8.322, 5.898, 19.406], [6.446, 0.202, 23.547], [2.922, 8.244, 17.365], [8.208, 0.235, 21.605], [2.951, 4.08, 22.084], [9.976, 4.187, 19.936], [3.082, 4.549, 19.927], [4.083, 2.004, 16.801], [4.923, 0.074, 16.225], [5.165, 2.159, 19.407], [9.945, 4.077, 22.085], [8.186, 5.488, 21.605], [1.174, 5.376, 19.478], [4.673, 0.166, 19.457], [10.115, 2.605, 16.12], [6.443, 4.082, 22.088], [2.952, 2.644, 23.612], [6.754, 1.246, 15.32], [2.95, 7.894, 23.613], [2.774, 1.439, 19.51], [2.927, 9.411, 19.986], [2.589, 3.042, 14.533], [8.204, 8.213, 21.802], [0.976, 9.539, 17.631], [6.445, 5.45, 23.566], [10.736, 1.44, 18.337], [4.688, 0.233, 21.6], [3.959, 8.754, 15.696], [6.451, 9.324, 22.084], [6.443, 2.642, 23.612], [6.573, 6.776, 19.546], [4.701, 8.209, 21.794], [9.853, 9.729, 19.855], [4.695, 1.493, 23.181], [3.384, 2.956, 18.41], [4.697, 2.956, 21.786], [10.084, 6.83, 19.754], [8.199, 6.742, 23.189], [1.203, 8.213, 21.792], [1.204, 5.49, 21.6], [8.193, 2.962, 21.792], [1.275, 0.057, 19.481], [1.203, 6.746, 23.183], [2.952, 9.33, 22.086], [4.704, 5.486, 21.603], [10.53, 0.669, 16.41], [7.699, 1.189, 12.154], [1.301, 7.488, 16.131], [8.196, 1.496, 23.183], [9.955, 7.892, 23.615], [6.514, 4.253, 19.878], [8.171, 2.039, 19.069], [4.857, 4.462, 17.873], [1.582, 5.665, 13.26], [6.425, 7.117, 16.536], [5.012, 3.768, 15.357], [6.615, 3.02, 18.339], [7.185, 5.333, 14.982], [3.407, 7.01, 12.231], [3.98, 0.625, 14.419], [10.424, 5.45, 17.619], [6.425, 9.649, 20.039], [1.349, 4.895, 15.68], [8.651, 0.006, 17.198], [8.103, 4.413, 17.932], [10.025, 1.489, 12.952], [8.936, 0.6, 9.888], [6.72, 9.318, 15.644], [6.136, 0.679, 12.973], [2.16, 8.671, 14.117]]}, "run_times": ["melt and quench of 2 cells with the learned potential PET-MAD, 64 runs (162 atoms): 2,706 to 5,179 s each on 4 vCPUs (AMD EPYC, Intel Xeon).", "r²SCAN relaxation, 128 runs (162 atoms): 121 to 1,333 s each on 16 vCPUs (AMD EPYC, Intel Xeon).", "HSE06 single point, 4 runs (162 atoms): 609 to 1,243 s each on 16 vCPUs (AMD EPYC, Intel Xeon)."]}